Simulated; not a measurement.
{"formula": "RbTl2MoF6", "space_group": "P2_1/c", "property": "magnetic ground state among collinear orders", "method": {"name": "r²SCAN+U (U = 2.7 eV on Mo)", "program": "dft", "known_error": "On oxides and halides with a U in our tests, it told rightly whether a magnet has a net moment or is an antiferromagnet in 158 of 184, missed measured ordered moments by 0.3 μB on average, and gave an order to 10 of 11 that really have none. Its competing phases and elements may have used any of our builds. Put on one zero, their energies agreed within 0.13 meV per atom in nine of ten, but about one magnetic run in fifty ended in another state."}, "notes": ["The moments are spins alone, and a site's is that within a sphere whose radius is about 0.4 of its atom's shortest bond. That holds only a third to three quarters of a 4d or 5d ion's spin.", "A label such as F2 counts that element's sites, in the structure's order.", "The values with spin–orbit coupling rest on a further run, with no atom moved and the spins started along c. All the others leave it out.", "The gap in r²SCAN+U may be too narrow, but a U on Mo or W can also open a gap in a crystal that is really a metal."], "caution": "Some of these results are doubtful; see the notes after them.", "values": {"magnetic_order": "ferromagnetic", "kind_of_order_is_decided_in_this_method": false, "net_moment_μB_per_formula_unit": 3.0, "magnetisation_T": 0.18, "site_moments_μB": {"Mo": 1.76, "F2": 0.03, "F3": 0.03}, "with_spin_orbit": {"sizes_of_spin_moments_μB": {"Mo": 1.76}, "net_spin_moment_μB_per_formula_unit": 3.0}, "without_it_on_the_same_k_points": {"sizes_of_spin_moments_μB": {"Mo": 1.76}, "net_spin_moment_μB_per_formula_unit": 3.0}, "list_of_orders": [{"order": "parallel spins", "energy_meV_per_magnetic_atom": 0}, {"order": "spins opposed in none of the Mo–Mo pairs at 6.12 Å, half at 6.54 Å and none at 6.94 Å", "energy_meV_per_magnetic_atom": 0.0}, {"order": "spins opposed in none of the Mo–Mo pairs at 6.12 Å, half at 6.54 Å and all at 6.94 Å", "energy_meV_per_magnetic_atom": 0.1}, {"order": "spins opposed in all of the Mo–Mo pairs at 6.12 Å, half at 6.54 Å and none at 6.94 Å", "energy_meV_per_magnetic_atom": 0.1}]}, "structure": {"cell": {"a": 6.123, "b": 6.944, "c": 11.09, "beta": 123.69}, "sites": [["Rb", "2a", 0, 0, 0], ["Tl", "4e", 0.222, 0.0425, 0.7336], ["Mo", "2d", 0.5, 0, 0.5], ["F", "4e", 0.1987, 0.1513, 0.4908], ["F", "4e", 0.2471, 0.7333, 0.925], ["F", "4e", 0.3656, 0.0748, 0.2889]], "relaxed_in": "r²SCAN+U (U = 2.7 eV on Mo)", "starting_structure": "a calculated one from the Alexandria database"}, "ground_state": {"method": "r²SCAN+U", "program": "dft", "energy_above_hull_meV_per_atom": 0}, "notes_on_the_results": {"notes": ["By their coarse meshes of k-points, the list's energies can be several meV off.", "The lowest orders that were compared lie within 1 meV per magnetic atom of each other, so in this method the crystal would order only below about 10 K, if at all, unless other pairs of spins couple more strongly.", "The magnetic order is undecided, since the lowest states are too close to rank with confidence. One of them has opposed spins and no net moment, and the values are for another.", "This is the lowest state found from nine collinear starts. The list's distances and energies, per Mo, are from rougher runs with fewer k-points, on the structure relaxed from parallel spins. An order that turns over less often, as with two layers up and two down, or unevenly, as with one spin in four, lies closer to parallel spins, at 0.0 meV per Mo with the full k-points, but isn't counted as the best other state. The gap depends on the order: in r²SCAN+U and on the same k-points, another state, with opposed spins and no net moment, has a gap that is 0.07 eV wider. The list leaves out further states, from +0.1 up."]}}